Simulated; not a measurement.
{"formula": "YIn(BO3)2", "space_group": "R-3", "property": "electric field gradients and quadrupole couplings", "method": {"name": "r²SCAN", "program": "dft", "known_error": "In our tests on 74 crystals, 83 quadrupole couplings of various elements lay typically 10% from the measured ones, and within 25% four times in five, though small ones can be far off."}, "notes": ["The gradients are for atoms at rest. Vzz is the tensor's principal value of largest size. A coupling is the size of eQVzz/h, for the isotope's tabulated quadrupole moment Q (Stone, IAEA, INDC(NDS)-0833, 2021).", "Spin–orbit coupling is left out, which can move the gradients at and beside In. In our tests it moved some heavy elements' by next to nothing, and Bi's in Bi₂Se₃ by over half.", "The remaining notes are on the crystal's structure and ground state.", "The gap in r²SCAN is typically 20 to 30% too narrow, by our tests."], "values": {"sites": {"Y": {"Vzz_1e21_V_per_m2": -6.0, "asymmetry": 0.0}, "In": {"Vzz_1e21_V_per_m2": -2.43, "asymmetry": 0.0, "Vzz_axis": "along c", "isotope": "115In", "quadrupole_coupling_size_MHz": 45.3, "highest_NQR_line_MHz": 7.54}, "B": {"Vzz_1e21_V_per_m2": 2.75, "asymmetry": 0.0, "isotope": "11B", "quadrupole_coupling_size_MHz": 2.7, "highest_NQR_line_MHz": 1.35}, "O": {"Vzz_1e21_V_per_m2": -6.57, "asymmetry": 0.79, "isotope": "17O", "quadrupole_coupling_size_MHz": 4.07, "highest_NQR_line_MHz": 1.11}}}, "structure": {"cell": {"a": 4.903, "c": 16.107}, "sites": [["Y", "3a", 0, 0, 0], ["In", "3b", 0, 0, 0.5], ["B", "6c", 0, 0, 0.245], ["O", "18f", 0.0096, 0.2855, 0.2469]], "relaxed_in": "r²SCAN", "starting_structure": "a calculated one, made by putting other elements into a structure from the Materials Project or the Crystallography Open Database and relaxing it with the learned potential PET-OMat"}, "ground_state": {"method": "r²SCAN", "program": "dft", "energy_above_hull_meV_per_atom": 15, "magnetic_order": "none"}, "notes_on_the_results": {"notes": ["By Löwdin's projections, In's p orbital along the axis of Vzz holds 0.39 electrons, and the two across it 0.35 each on average. These counts move charge from anions to cations, so they compare only between sites with like neighbours, and to about 0.03 electron. In our tests an imbalance of under 0.2 electron followed the gradient poorly."]}, "run_times": {"this_property": ["r²SCAN single point with electric field gradients (10 atoms, 432 k-points): 8 s on 4 vCPUs (AMD EPYC).", "r²SCAN single point (10 atoms, 432 k-points): 11 s on 4 vCPUs (AMD EPYC).", "Together these used 76 vCPU-seconds."]}}